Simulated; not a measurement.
{"material": "amorphous Si₈₄Ca₁₆ oxynitride with 65% N", "family": "silicate glasses and oxynitrides", "design": {"base": "Si", "second": "Ca", "second_percent": 16, "third": null, "third_percent": 0, "fourth": null, "fourth_percent": 0, "nitrogen": 65}, "nominal_atomic_percent": {"Ca": 6.7, "N": 37.79, "O": 20.35, "Si": 35.17}, "method": "The learned potential PET-MAD-S 1.6 cooled 6 melts of about 100 atoms (starting temperature 3500 to 4200 K) at 78 to 92 K/ps, with its pressure corrected to DFT's, to 45% of their starting temperature, and then to 300 K in a few ps. r²SCAN+rVV10 then relaxed each glass's atoms and volume at 0 K. Springs kept the hot anions from pairing. So fast a quench leaves more disorder than a real glass has, and the composition may really crystallise or unmix. VASP then calculated the cells in r²SCAN+rVV10 at one k-point, without spin. A cell counts as relaxed if no force is over 0.15 eV/Å. A learned potential proposes how the ions follow a strain or a field, and directions in which it slides are pinned. That can leave one cell's modulus a fifth too high. The moduli are Voigt's averages, an upper bound. Neighbours are counted within 1.32 times the cation's usual distance to its three nearest anions, and their means are over the cations. The mean bond length averages each kind of bond's median. The formation energy is from the elements' crystals and molecules, whose runs had their own cutoff and k-meshes, with no correction. The electrons' responses are plain r²SCAN's. The spectrum is VASP's, of independent electrons on a 2×2×2 mesh, with the empty bands raised by HSE06's shift. Tauc's line is fitted where α is 30,000 to 200,000 per cm, and no gap is given where it ends well below the cells' lowest transitions. The index is at 633 nm, from ε∞ in a finite field, with that spectrum's dispersion.", "check_against_measurements": {"summary": "Against measurements on dense films and bulk glasses of oxides and oxynitrides, this method's mean error, and its root-mean-square error in a change, were: density 1% low and 5% (45 cases); Young's modulus 18% low and 21% (29 cases); index 1% high and 3% (34 cases); dielectric constant κ 3% low and 37% (76 cases); Tauc gap 13% low and 23% (31 cases, and 1 with no value). Over amorphous materials of all sorts, they were 1% high and 2% for 50 bond lengths, and 1% high and 13% for 53 coordination numbers. No formation energy or thermal conductivity was compared.", "properties": {"density": {"bar": "met", "least_change_taken_as_resolved": "12%"}, "Young's modulus": {"bar": "missed, with an error in a change of 21% (23% among films), against a bar of 11% and 64% for predicting no change", "least_change_taken_as_resolved": "26%"}, "refractive index": {"bar": "missed, with an error in a change of 4.1% among films, against a bar of 3.5% and 19% for predicting no change", "least_change_taken_as_resolved": "7%"}, "dielectric constant κ": {"bar": "missed, with an error in a change of 37% (45% among films), against a bar of 15% and 90% for predicting no change", "least_change_taken_as_resolved": "57%"}, "Tauc gap": {"bar": "missed, with an error in a change of 23%, against a bar of 9% and 39% for predicting no change", "least_change_taken_as_resolved": "26%"}, "mean bond length": {"bar": "missed, with an error in a change of 2.7% among films, against a bar of 2% and 22% for predicting no change", "least_change_taken_as_resolved": "4%"}, "mean coordination number": {"bar": "missed, with an error in a change of 13% (15% among films), against a bar of 10% and 69% for predicting no change", "least_change_taken_as_resolved": "17%"}}}, "density_g_per_cm3": {"mean": 2.891, "standard_error": 0.042, "cells": 6}, "youngs_modulus_gpa": {"mean": 164.194, "standard_error": 8.289, "cells": 6}, "refractive_index": {"mean": 1.87, "standard_error": 0.009, "cells": 3}, "static_dielectric_constant": {"mean": 7.929, "standard_error": 0.082, "cells": 3}, "tauc_gap_ev": {"mean": 4.856, "standard_error": 0.059, "cells": 3}, "mean_coordination": {"mean": 4.332, "standard_error": 0.04, "cells": 6}, "mean_bond_length_angstrom": {"mean": 1.878, "standard_error": 0.005, "cells": 6}, "formation_energy_ev_per_atom": {"mean": -1.76, "standard_error": 0.009, "cells": 6}, "reuss_lower_bound_on_youngs_modulus_gpa": 157.486, "neighbours": {"Ca": {"N": {"number": 3.525, "median_distance_angstrom": 2.485}, "O": {"number": 2.5, "median_distance_angstrom": 2.427}}, "N": {"Ca": {"number": 0.624, "median_distance_angstrom": 2.485}, "Si": {"number": 2.712, "median_distance_angstrom": 1.732}}, "O": {"Ca": {"number": 0.826, "median_distance_angstrom": 2.427}, "Si": {"number": 1.893, "median_distance_angstrom": 1.656}}, "Si": {"N": {"number": 2.919, "median_distance_angstrom": 1.732}, "O": {"number": 1.09, "median_distance_angstrom": 1.656}}}, "spectrum": {"note": "Near and below the gap it includes the defect states that so fast a quench leaves.", "photon_energy_ev": [3.9, 4.4, 4.9, 5.4, 5.9, 6.4, 6.9, 7.4, 7.9], "epsilon_2": [0.041, 0.056, 0.068, 0.208, 0.439, 0.866, 1.392, 2.018, 2.51]}, "notes_on_the_results": {"remarks": ["Cell 4 gave no response to a field. Its gap in r²SCAN is under 0.25 eV, which is too narrow for a finite field.", "HSE06's highest filled and lowest empty levels at Γ, which may be a defect's, lie 4.54, 4.11, 4.18, 0.18 eV apart in the cells. It puts the six levels on each side of the gap 0.90 eV further apart, on average, than r²SCAN does.", "Tauc's line is fitted to the cells' mean r²SCAN spectrum of independent electrons, raised by that much, where α is 30,000 to 200,000 cm⁻¹. α first reaches 10,000 cm⁻¹ at 5.10 eV and 100,000 cm⁻¹ at 6.30 eV, in the mean spectrum without one cell whose r²SCAN gap is under 1 eV and under half of the widest cell's.", "The cells' own indices are 1.885, 1.854, 1.871, and those cells' mean density is 2.884 g/cm³."]}, "run_times": ["melt and quench on the learned potential PET-MAD-S 1.6 (with VASP's single points, to correct its pressure), 6 runs (96 to 101 atoms): 4,132 to 4,890 s each on 4 vCPUs (Intel Xeon).", "r²SCAN+rVV10 relaxation in VASP, 6 runs (96 to 101 atoms): 315 to 1,695 s each on 16 vCPUs (AMD EPYC).", "r²SCAN response to a field in VASP, 3 runs (100 to 101 atoms): 1,265 to 1,486 s each on 16 vCPUs (AMD EPYC).", "r²SCAN+rVV10 force constants in VASP, 3 runs (100 to 101 atoms): 364 to 592 s each on 16 vCPUs (AMD EPYC, Intel Xeon).", "r²SCAN+rVV10 elastic constants in VASP, 6 runs (96 to 101 atoms): 607 to 1,612 s each on 16 vCPUs (AMD EPYC, Intel Xeon).", "HSE06 levels in VASP, 4 runs (100 to 101 atoms): 147 to 1,375 s each on 16 vCPUs (AMD EPYC).", "r²SCAN optical spectrum in VASP, 4 runs (100 to 101 atoms): 318 to 1,792 s each on 16 vCPUs (AMD EPYC, Intel Xeon).", "r²SCAN response to a field in VASP, with no result: 125 s on 16 vCPUs (Intel Xeon)."]}